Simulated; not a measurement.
{"formula": "SeF", "space_group": "P1", "property": "band gap", "method": {"name": "HSE06, without phonons or spin–orbit coupling, but for the values that name the coupling", "program": "dft", "known_error": "In our tests on 150 semiconductors to which it gave 1 to 4 eV, HSE06 missed the measured gap by 0.3 eV on average, and was up to about 1 eV too narrow in ionic ones."}, "notes": ["Coordinates of k are in the reciprocal axes of the conventional cell."], "caution": "The crystal's structure or ground state is in some doubt; see the notes after the results.", "values": {"band_gap_eV": 2.8, "gap_type": "indirect", "valence_top_at": "zone-boundary point k = (0.5, 0, 0)", "conduction_bottom_at": "zone-boundary point k = (0.5, 0, 0.5)", "least_direct_gap_eV": 2.83, "least_direct_gap_at": "zone-boundary point k = (0.5, 0, 0.5)", "band_gap_with_spin_orbit_eV": 2.75}, "structure": {"cell": {"a": 4.872, "b": 6.812, "c": 6.392, "alpha": 72.24, "beta": 69.68, "gamma": 62.63}, "sites": [["Se", "1a", 0, 0, 0], ["Se", "1a", -0.0669, 0.7393, 0.4885], ["Se", "1a", 0.1145, 0.1877, 0.1968], ["Se", "1a", 0.5137, 0.2812, 0.929], ["F", "1a", -0.136, 0.6499, 0.7812], ["F", "1a", 0.181, 0.4471, 0.464], ["F", "1a", 0.6361, 0.6831, 0.4633], ["F", "1a", 0.6238, 0.0069, 0.5486]], "relaxed_in": "r²SCAN+rVV10", "starting_structure": "a calculated one from the Alexandria database"}, "ground_state": {"method": "r²SCAN+rVV10", "program": "dft", "energy_above_hull_meV_per_atom": 60, "band_gap_eV": 2.1, "magnetic_order": "none"}, "notes_on_the_results": {"notes": ["The gap with spin–orbit coupling is HSE06's, less the 0.05 eV that the coupling takes from the gap in r²SCAN on this structure.", "The remaining notes are on the crystal's structure and ground state.", "The crystal's relaxation moved far from the starting structure.", "Another structure of this formula, one from Alexandria in space group P1 too but with its atoms arranged differently, lies 28 meV per atom below the crystal."]}, "run_times": {"this_property": ["HSE06 single point with band energies (8 atoms, 60 k-points, bands at 7 k-points): 21 s on 16 vCPUs (AMD EPYC).", "r²SCAN single point (8 atoms, 60 k-points): 11 s on 4 vCPUs (AMD EPYC).", "r²SCAN single point (8 atoms, 240 k-points): 10 s on 16 vCPUs (AMD EPYC).", "r²SCAN single point with band energies (8 atoms, 60 k-points, bands at 212 k-points): 13 s on 16 vCPUs (AMD EPYC).", "r²SCAN single point with band energies, 3 runs (8 atoms, 60 k-points): from 10 s (bands at 15 k-points) to 15 s (bands at 47 k-points) on 4 vCPUs (AMD EPYC), summing to 36 s.", "r²SCAN+SOC single point with band energies (8 atoms, 60 k-points, with a search for the band edges over many further k-points): 24 s on 16 vCPUs (AMD EPYC).", "Together these used 21 vCPU-minutes.", "Of these, the runs added for a study of the band edges with spin–orbit coupling (methods run: r²SCAN, r²SCAN+SOC) used 16 vCPU-minutes.", "A calculation may also rest on runs that weren't added for it."]}}